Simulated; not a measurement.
{"formula": "Y2Re3Si5", "space_group": "P4/mnc", "property": "plasma frequency and Fermi velocity", "method": {"name": "r²SCAN", "program": "The DFT code and BoltzTraP2 26.3.1", "known_error": "In our tests on 28 metals, its plasma frequencies missed the measured ones by 13% in the median and were mostly too high, most of all in the magnets Fe and FeSn, at 1.7 and 2.6 times the measured."}, "notes": ["BoltzTraP2 interpolated the bands from 100 irreducible k-points. The sums over the Fermi surface are at 300 K, without spin–orbit coupling. The plasma frequency is Drude's, unscreened. All electrons are taken to have one mean free path λ, which isn't calculated. Correlations that make electrons heavier are left out."], "structure": {"cell": {"a": 10.949, "c": 5.518}, "sites": [["Y", "8h", 0.0782, 0.2376, 0], ["Re", "4d", 0, 0.5, 0.25], ["Re", "8h", 0.3525, 0.6245, 0], ["Si", "4e", 0, 0, 0.2485], ["Si", "8g", 0.172, 0.672, 0.25], ["Si", "8h", 0.1858, 0.4738, 0]], "relaxed_in": "r²SCAN", "starting_structure": "a calculated one from the Materials Project"}, "values": {"plasma_frequency_eV": 1.96, "rms_fermi_velocity_1e5_m_per_s": 2.69, "resistivity_times_mean_free_path_1e-16_ohm_m2": 37.2, "lowest_plasma_frequency_eV": 1.18, "highest_plasma_frequency_eV": 2.97, "resistivity_times_mean_free_path_along_best_axis_1e-16_ohm_m2": 17.6, "resistivity_times_mean_free_path_along_worst_axis_1e-16_ohm_m2": 83.6}, "ground_state": {"method": "r²SCAN", "program": "dft", "energy_above_hull_meV_per_atom": 0, "magnetic_order": "none"}, "notes_on_the_results": {"notes": ["The plasma frequency is 1.18 eV in the ab plane and 2.97 along c, with a root mean square of 1.96. On their own k-mesh, these sums have 0.34 states per eV and atom at the Fermi level.", "The resistivity times λ is 83.6 × 10⁻¹⁶ Ω m² in the ab plane and 17.6 along c, with a harmonic mean of 37.2."]}, "run_times": {"this_property": ["r²SCAN single point with band energies, 5 runs (40 atoms, 72 k-points): from 18 s (bands at 21 k-points) to 1.7 min (bands at 320 k-points) on 16 vCPUs (AMD EPYC), summing to 4.7 min.", "BoltzTraP2, band interpolation and Boltzmann transport, 3 runs (40 atoms, 12 bands): from 2 s (21 irreducible k-points) to 3 s (100 irreducible k-points) on 4 vCPUs (AMD EPYC), summing to 7 s.", "Together these used 76 vCPU-minutes."]}}